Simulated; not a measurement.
{"formula": "Pb2(SO4)F2", "space_group": "C2/c", "property": "effective masses", "method": {"name": "r²SCAN without spin–orbit coupling or phonons, as the bare bands' conductivity masses, averaged over each edge's carriers at 300 K", "program": "The DFT code and BoltzTraP2 26.3.1", "known_error": "Without spin–orbit coupling, masses in compounds of Tl, Pb, Bi, Po or At can be far off, and in our tests on two lead chalcogenides were about four times the measured ones or more."}, "notes": ["A carrier's mass is the harmonic mean over directions.", "The distance to the next band is the least at one k-point, among the states within 0.1 eV of the edge.", "Spin–orbit coupling on its heavy atoms can change the masses markedly.", "Values are capped at 50 mₑ. A heavier mass is only rough, and the interpolation's noise can make it far too light.", "Coordinates of k are in the reciprocal axes of the conventional cell.", "The remaining notes are on the crystal's structure and ground state.", "The gap in r²SCAN is typically 20 to 30% too narrow, by our tests.", "With spin–orbit coupling a gap in r²SCAN is usually too narrow, so it needn't be nearer the real one than the gap without."], "values": {"electron_mass_mₑ": 1.1, "electron_masses_by_direction_mₑ": {"at 7° from a": 0.85, "along b": 1.0, "at 7° from the normal to the ab plane": 1.4}, "electron_density_of_states_mass_mₑ": 2.5, "effective_density_of_conduction_states_at_300_K_per_cm3": 1e+20, "conduction_bottom_at": "near k = (0.36, 0.36, 0.31)", "distance_to_the_next_conduction_band_eV": 0.17, "hole_mass_mₑ": 1.2, "hole_masses_by_direction_mₑ": {"along c": 0.8, "along b": 0.85, "normal to the bc plane": "over 50"}, "hole_density_of_states_mass_mₑ": 2.9, "effective_density_of_valence_states_at_300_K_per_cm3": 1.3e+20, "valence_top_at": "zone-boundary point k = (0.5, 0.5, 0)", "distance_to_the_next_valence_band_eV": 0.53}, "structure": {"cell": {"a": 14.317, "b": 4.434, "c": 8.643, "beta": 107.91}, "sites": [["Pb", "8f", 0.155, -0.0118, 0.0765], ["S", "4e", 0, 0.5463, 0.25], ["O", "8f", -0.0054, 0.2562, 0.6077], ["O", "8f", 0.0899, 0.3609, 0.2874], ["F", "8f", 0.2471, 0.4677, 0.1209]], "relaxed_in": "r²SCAN", "starting_structure": "a measured one from the Crystallography Open Database"}, "ground_state": {"method": "r²SCAN", "program": "dft", "energy_above_hull_meV_per_atom": 0, "magnetic_order": "none"}, "notes_on_the_results": {"notes": ["Holes, whose edge lies at the zone-boundary point k = (0.5, 0.5, 0): 0.80 mₑ along c, 0.85 along b and 110 normal to the bc plane, with a harmonic mean of 1.24. Their density-of-states mass, with all bands and valleys, is 2.93 mₑ. At the edge's own wavevector, the next band lies 0.64 eV lower. Among the states within 0.1 eV of the edge, that vertical distance falls to about 0.53 eV."]}, "run_times": {"this_property": ["r²SCAN single point with band energies, 6 runs (18 atoms, 36 k-points): from 7 s (bands at 64 k-points) to 18 s (bands at 320 k-points) on 16 vCPUs (AMD EPYC), summing to 84 s.", "r²SCAN single point with band energies (18 atoms, 36 k-points, bands at 1 k-point): 11 s on 4 vCPUs (AMD EPYC).", "BoltzTraP2, band interpolation and Boltzmann transport (18 atoms, 5 bands, 614 irreducible k-points): 33 s on 4 vCPUs (AMD EPYC).", "Together these used 25 vCPU-minutes."]}}